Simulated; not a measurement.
{"formula": "Co5Mn3O16", "space_group": "Cm", "property": "relaxed structure and formation energy", "method": {"name": "r²SCAN+U (U = 2.3 eV on Co and 1.7 eV on Mn)", "program": "dft", "known_error": "On oxides and halides with a U in our tests, it missed measured formation enthalpies by 0.03 eV per atom and volumes by 1% on average. Its competing phases and elements may have used any of our builds. Put on one zero, their energies agreed within 0.13 meV per atom in nine of ten, but about one magnetic run in fifty ended in another state."}, "notes": ["A learned potential took the relaxation's first steps, and DFT finished it. No distortion of lower symmetry was looked for, except any that an order of spins or orbitals brings, so the crystal may be unstable against one.", "The hull is built from a list of measured and predicted phases of these elements, in the same method. Most of those were relaxed by a learned potential and then loosely by DFT, which in a few left the potential's cell as it was.", "The energies of the metals with a U, and of O₂, F₂ and Cl₂, each have a shift that is fitted to measured formation enthalpies.", "A label such as Co1 counts that element's sites, in the structure's order.", "The formation energy is relative to Co's fitted energy, Mn's fitted energy and O₂'s fitted energy.", "Its gap is called direct or indirect in the zone of the magnetic cell, which is twice as large as the crystal's primitive cell and folds its bands.", "In our tests on oxides, the gap in r²SCAN with a U missed measured ones by 0.5 eV on average, and was about as often too wide as too narrow.", "r²SCAN+U can choose the wrong magnetic order, or give one to a crystal that really has none."], "caution": "Some of these results are doubtful; see the notes after them.", "structure": {"cell": {"a": 9.669, "b": 5.621, "c": 8.495, "beta": 90.85}, "sites": [["Co", "2a", 0, 0, 0], ["Co", "2a", 0.1664, 0, 0.2811], ["Co", "2a", 0.5014, 0, 0.7787], ["Co", "4b", 0.4177, 0.2485, 0.5015], ["Mn", "2a", 0.6663, 0, 0.5061], ["Mn", "4b", 0.2494, 0.2482, 0.006], ["O", "2a", 0.1675, 0, 0.8912], ["O", "2a", 0.3127, 0, 0.1402], ["O", "2a", 0.3566, 0, 0.6309], ["O", "2a", 0.5003, 0, 0.3909], ["O", "2a", 0.662, 0, 0.8952], ["O", "2a", 0.8341, 0, 0.1147], ["O", "2a", 0.8358, 0, 0.6141], ["O", "2a", 1.0018, 0, 0.3996], ["O", "4b", 0.0723, 0.2791, 0.6366], ["O", "4b", 0.0913, 0.2158, 0.136], ["O", "4b", 0.2514, 0.2484, 0.3961], ["O", "4b", 0.4175, 0.2515, 0.8956]], "relaxed_in": "r²SCAN+U (U = 2.3 eV on Co and 1.7 eV on Mn)", "before_relaxation": {"source": "a calculated one from the Materials Project", "space_group": "Cm", "cell": {"a": 9.802, "b": 5.696, "c": 8.611, "beta": 90.75}, "sites": [["Co", "2a", 0, 0, 0], ["Co", "2a", 0.1659, 0, 0.2805], ["Co", "2a", 0.5005, 0, 0.7779], ["Co", "4b", 0.4164, 0.2477, 0.5012], ["Mn", "2a", 0.6651, 0, 0.5052], ["Mn", "4b", 0.249, 0.2483, 0.0049], ["O", "2a", 0.1655, 0, 0.8902], ["O", "2a", 0.3123, 0, 0.1408], ["O", "2a", 0.3556, 0, 0.6318], ["O", "2a", 0.4969, 0, 0.3911], ["O", "2a", 0.6612, 0, 0.8931], ["O", "2a", 0.8346, 0, 0.1144], ["O", "2a", 0.8361, 0, 0.6129], ["O", "2a", 0.9994, 0, 0.3987], ["O", "4b", 0.0696, 0.2788, 0.6366], ["O", "4b", 0.0904, 0.2146, 0.1366], ["O", "4b", 0.2505, 0.2451, 0.3966], ["O", "4b", 0.4189, 0.251, 0.8957]]}}, "values": {"formation_energy_eV_per_atom": -1.175, "energy_above_hull_meV_per_atom": 150, "band_gap_eV": 1.07, "gap_is_direct": false, "least_direct_gap_eV": 1.11, "density_g_per_cm3": 5.15, "volume_Å3_per_atom": 9.62, "magnetic_order": "antiferromagnetic", "kind_of_order_is_decided_in_this_method": true, "net_moment_μB_per_formula_unit": 0.0, "dimensions_of_bonding": 3, "is_polar": true, "nearest_neighbours_Å": {"Co–O": 1.83, "Mn–O": 1.87}, "neighbours": {"Co1, Co2, Co3 and Co4": "6 O at 1.83 to 1.92 Å [CoO₆ octahedron, angles 80 to 99°]", "Mn1 and Mn2": "6 O at 1.87 to 1.91 Å [MnO₆ octahedron, angles 81 to 98°]", "O1, O2, O5 and O6": "2 Mn at 1.87 to 1.90 Å and 1 Co at 1.83 to 1.89 Å", "O3 and O8": "3 Co at 1.85 to 1.90 Å", "O4, O7, O9 and O10": "1 Mn at 1.87 to 1.91 Å and 2 Co at 1.87 to 1.89 Å", "O11 and O12": "2 Co at 1.83 to 1.92 Å and 1 Mn at 1.89 Å"}, "shortest_distances_of_other_pairs_Å": {"Co–Mn": 2.78, "Mn–Mn": 2.79, "Co–Co": 2.79}, "lowest_mixture_of_other_formulas": [{"formula": "Co3O4", "space_group": "Fd-3m", "share_of_atoms": 0.486, "formation_energy_eV_per_atom": -1.309, "structure_is_from": "the Materials Project"}, {"formula": "MnO2", "space_group": "P4_2/mnm", "share_of_atoms": 0.375, "formation_energy_eV_per_atom": -1.836, "structure_is_from": "the Materials Project"}, {"formula": "O2", "share_of_atoms": 0.139}], "energy_above_that_mixture_meV_per_atom": 150}, "notes_on_the_results": {"notes": ["Through its 6 O, each Co shares edges with 1 to 3 Co and 1 to 4 Mn, and corners with 2 to 4 Co (Co–O–Co 129°) and 0 to 4 Mn. Through its 6 O, Mn1 shares edges with 5 Co, and corners with 2 Co. Through its 6 O, Mn2 shares edges with 3 Co and 2 Mn, and corners with 2 Co.", "No other structure of this formula was found to lie lower.", "In rougher runs, whose k-points may differ, another magnetic order lies only 1.9 meV per Co or Mn atom above the one that is given, and has a gap in r²SCAN+U that is about 0.3 eV narrower.", "Occupations of the d shells' natural orbitals, out of 1 for each spin, with U = 2.3 eV on Co and 1.7 eV on Mn: Co1, majority 0.99 × 3, 0.51, 0.49 and minority 0.99 × 2, 0.46, 0.37, 0.34; Co2, majority 0.99 × 3, 0.56, 0.55 and minority 0.98 × 2, 0.39 × 2, 0.24; Co3, majority 0.99 × 3, 0.56, 0.55 and minority 0.99 × 2, 0.40, 0.37, 0.26; Co4, majority 0.99 × 3, 0.52, 0.51 and minority 0.99 × 2, 0.47, 0.37, 0.28. Other sites are left out.", "The electrons with a U may settle in several states, and this is the lowest that a search found in this cell."]}, "run_times": {"relaxation_and_ground_state": ["The learned potential PET-OMat, first guess at the structure, which DFT may not use (24 atoms): 12 s on 4 vCPUs (AMD EPYC).", "r²SCAN+U single point, 76 runs (spin-polarised): from 11 s (24 atoms, 48 k-points, light settings) to 2.0 min (24 atoms, 96 k-points, light settings) on 16 vCPUs (AMD EPYC), summing to 30 min.", "r²SCAN+U single point, 4 runs (24 atoms): from 17 s (48 k-points, light settings) to 2.5 min (36 k-points, spin-polarised) on 4 vCPUs (AMD EPYC), summing to 6.1 min.", "r²SCAN+U search for the lowest filling of the orbitals, 3 runs (spin-polarised, light settings): from 90 s (48 atoms, 8 k-points) to 32 min (24 atoms, 16 k-points) on 4 vCPUs (AMD EPYC), summing to 43 min.", "r²SCAN+U relaxation, 15 runs (spin-polarised): from 33 s (24 atoms, 48 k-points, 6 steps) to 9.2 min (24 atoms, 180 k-points, 9 steps) on 16 vCPUs (AMD EPYC), summing to 48 min.", "r²SCAN+U single point, with its SCF unconverged, 2 runs (24 atoms, 36 k-points, spin-polarised): 7.1 to 7.2 min each on 4 vCPUs (AMD EPYC).", "r²SCAN+U single point, 2 runs (24 atoms, 36 k-points, spin-polarised): 7.8 to 8.3 min each on 16 vCPUs (AMD EPYC).", "r²SCAN+U single point with band energies, 2 runs (48 atoms, 96 k-points, spin-polarised): 85 s (bands at 34 k-points) and 2.5 min (bands at 73 k-points) on 16 vCPUs (AMD EPYC).", "Together these used 30 vCPU-hours."]}}